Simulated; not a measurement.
{"formula": "Sc2ZrSi2", "space_group": "P4/mbm", "property": "altermagnetism and spin splitting", "method": {"name": "r²SCAN", "program": "dft", "known_error": "Its classing of a given order agreed with a second analysis for all 137 antiferromagnets in our tests, and r²SCAN overstated the largest splitting by 40% in the one metal that we set against photoemission (Yang et al., arXiv:2405.12575)."}, "caution": "The crystal's structure or ground state is in some doubt; see the notes after the results.", "values": {"is_altermagnet": true, "largest_spin_moment_within_a_sphere_μB": 0.27, "wave_type": "g", "mean_splitting_in_the_top_1_eV_of_filled_states_eV": 0.014, "mean_splitting_in_the_bottom_1_eV_of_empty_states_eV": 0.037, "largest_splitting_in_those_filled_states_eV": 0.122, "largest_spin_polarisation_of_a_current_percent": 0, "is_clearly_below_other_sorts_of_order": false, "best_other_order_less_best_altermagnet_meV_per_magnetic_atom": 3.3}, "structure": {"cell": {"a": 7.116, "c": 3.782}, "sites": [["Sc", "4g", 0.1745, 0.6745, 0], ["Zr", "2b", 0, 0, 0.5], ["Si", "4h", 0.377, 0.877, 0.5]], "relaxed_in": "r²SCAN", "starting_structure": "a calculated one from the Alexandria database"}, "ground_state": {"method": "r²SCAN", "program": "dft", "energy_above_hull_meV_per_atom": 110, "magnetic_order": "antiferromagnetic"}, "notes_on_the_results": {"notes": ["In the calculated order, spins are parallel out to 3.78 Å, and opposed in all of the Zr–Zr pairs at 5.03 Å and in all at 6.30 Å. The real crystal's pattern can be another.", "It is an altermagnet, of g-wave type. No translation or inversion takes one spin's atoms to the other's, but a twofold rotation does. So the two spins' bands are split, with a sign that changes across four surfaces through Γ. Of the orders that were searched, the best that isn't an altermagnet lies 5.3 meV per Zr higher. An order that alternates from cell to cell is no altermagnet. For each of the 5 distinct ways to double the cell, the one that is most like this order was also run, with no atom moved from this order's own relaxed structure. The lowest of those, which alternates across the (110) planes, lies within 4 meV per Zr of it, which is too close to rank. The energy that is given for the best other order counts the lowest of the doubled cells too.", "The splittings leave out spin–orbit coupling, and are between each band and the same band of the other spin at its k-point. A mean splitting is over a mesh of 1,009 k-points that is skewed to keep off the planes where symmetry allows no splitting. The largest splitting found in the top 1 eV of the filled states is 0.12 eV, between −0.28 and −0.16 eV from the Fermi level, at a point near k = (0.29, 0.14, 0). Bands are paired in order of energy, which understates a splitting where they cross. By its symmetry, a current is unpolarised in every direction. Here k is in the reciprocal axes of the conventional cell.", "The remaining notes are on the crystal's structure and ground state.", "DFT often gives a metal weak moments that the real one lacks, so this one's may not be real."]}, "run_times": {"this_property": ["r²SCAN single point with band energies (10 atoms, 448 k-points, bands at 504 k-points, spin-polarised): 37 s on 16 vCPUs (Intel Xeon).", "r²SCAN single point (10 atoms, 192 k-points, spin-polarised): 27 s on 4 vCPUs (Intel Xeon).", "r²SCAN single point, 7 runs (20 atoms, 96 k-points, spin-polarised): 23 s to 3.2 min each on 16 vCPUs (Intel Xeon), summing to 9.3 min.", "Together these used 2.7 vCPU-hours."]}}